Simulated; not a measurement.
{"formula": "Sb4O5F2", "space_group": "P2_1/c", "property": "phonon spectrum", "method": {"name": "harmonic phonons by finite displacements in r²SCAN+rVV10", "program": "Our DFT code for the forces and phonopy 4.13 for the interpolation, with our own scripts for the force constants and sums", "known_error": "In our tests of r²SCAN, 11 of 136 crystals with a measured structure had an imaginary mode, and in 7 crystals whose lowest mode was at 20i to 73i cm⁻¹, VASP's lay within 9 cm⁻¹ of it."}, "notes": ["The force constants are from frozen waves at 8 distinct wavevectors, on a superlattice that is at least 10 Å across.", "The LO–TO splitting is from Born charges and ε∞ found by perturbation theory in our DFT code with r²SCAN.", "The optical frequencies at Γ are without the shift of the longitudinal modes.", "The zone's boundary is listed only where a wave doubles the cell.", "The dispersion's lines are in the reciprocal axes of the conventional cell, and run from Γ up to the wave that doubles the primitive cell. A point with * is interpolated, which is least sure for the lowest branches, and can make a real mode imaginary. At ζ = 0 the longitudinal modes have their shift for that direction.", "A negative frequency is an imaginary one.", "Wavevectors q are in the reciprocal axes of the conventional cell.", "The values leave out spin–orbit coupling.", "The remaining notes are on the crystal's structure and ground state.", "The gap in r²SCAN+rVV10 is typically 20 to 30% too narrow, by our tests."], "caution": "Some of these results are doubtful; see the notes after them.", "values": {"has_imaginary_modes": true, "most_imaginary_frequency_cm-1": -96, "most_imaginary_at": "q = (1/2, 0, 0)", "highest_frequency_cm-1": 919, "optical_frequencies_at_gamma_cm-1": [-93, -92, 38, 53, 54, 56, 70, 74, 83, 83, 84, 86, 111, 117, 118, 124, 135, 143, 146, 161, 169, 172, 180, 182, 191, 193, 197, 203, 211, 222, 224, 227, 241, 259, 263, 266, 270, 275, 297, 297, 305, 313, 331, 333, 342, 401, 402, 406, 414, 477, 510, 517, 543, 586, 613, 629, 648, 689, 705, 713, 721, 871, 882], "highest_longitudinal_frequency_at_gamma_cm-1": 919, "frequencies_at_zone_boundary_cm-1": {"q = (1/2, 0, 0)": [-96, -94, -15, 28, 36, 37, 42, 49, 57, 59, 76, 78, 85, 86, 90, 102, 109, 115, 120, 133, 141, 145, 165, 166, 167, 169, 187, 188, 191, 197, 198, 204, 220, 229, 230, 253, 254, 254, 268, 270, 281, 301, 301, 321, 341, 342, 348, 365, 398, 400, 411, 420, 483, 493, 521, 535, 596, 600, 631, 650, 666, 704, 715, 742, 877, 881], "q = (1/2, 0, 1/2)": [-93, -93, 24, 24, 33, 33, 48, 48, 61, 61, 71, 71, 91, 91, 96, 96, 102, 102, 128, 128, 145, 145, 165, 165, 174, 174, 175, 175, 192, 192, 210, 210, 230, 230, 241, 241, 251, 251, 275, 275, 292, 292, 304, 304, 339, 339, 363, 363, 397, 397, 416, 416, 497, 497, 525, 525, 593, 593, 641, 641, 682, 682, 733, 733, 879, 879], "q = (0, 0, 1/2)": [-93, -93, 26, 26, 31, 31, 53, 53, 58, 58, 79, 79, 89, 89, 99, 99, 110, 110, 136, 136, 145, 145, 169, 169, 172, 172, 188, 188, 198, 198, 207, 207, 227, 227, 242, 242, 257, 257, 273, 273, 295, 295, 304, 304, 329, 329, 341, 341, 402, 402, 412, 412, 514, 514, 544, 544, 620, 620, 644, 644, 706, 706, 718, 718, 882, 882], "q = (1/2, 1/2, 1/2)": [-62, -62, 28, 28, 43, 43, 62, 62, 70, 70, 76, 76, 77, 77, 110, 110, 122, 122, 135, 135, 160, 160, 162, 162, 173, 173, 180, 180, 195, 195, 211, 211, 232, 232, 232, 232, 252, 252, 253, 253, 288, 288, 299, 299, 333, 333, 351, 351, 394, 394, 410, 410, 495, 495, 526, 526, 613, 613, 634, 634, 689, 689, 714, 714, 889, 889], "q = (1/2, 1/2, 0)": [-61, -61, 31, 31, 48, 48, 61, 61, 62, 62, 76, 76, 79, 79, 108, 108, 124, 124, 135, 135, 158, 158, 167, 167, 170, 170, 183, 183, 192, 192, 210, 210, 229, 229, 234, 234, 250, 250, 260, 260, 278, 278, 310, 310, 328, 328, 352, 352, 393, 393, 410, 410, 501, 501, 524, 524, 596, 596, 655, 655, 679, 679, 716, 716, 889, 889], "q = (0, 1/2, 1/2)": [-56, -56, 21, 21, 42, 42, 59, 59, 67, 67, 84, 84, 89, 89, 104, 104, 124, 124, 133, 133, 157, 157, 160, 160, 174, 174, 182, 182, 196, 196, 202, 202, 229, 229, 232, 232, 251, 251, 255, 255, 281, 281, 301, 301, 342, 342, 344, 344, 398, 398, 407, 407, 495, 495, 528, 528, 610, 610, 636, 636, 696, 696, 714, 714, 903, 903], "q = (0, 1/2, 0)": [-55, -55, 25, 25, 48, 48, 53, 53, 71, 71, 77, 77, 91, 91, 101, 101, 128, 128, 133, 133, 158, 158, 161, 161, 173, 173, 184, 184, 193, 193, 201, 201, 226, 226, 234, 234, 248, 248, 261, 261, 277, 277, 306, 306, 330, 330, 352, 352, 400, 400, 405, 405, 497, 497, 533, 533, 595, 595, 646, 646, 694, 694, 714, 714, 903, 903]}, "dispersion_cm-1": {"(ζ, 0, 0)": {"ζ = 0": [-92, -92, 0, 0, 0, 38, 53, 54, 56, 74, 79, 83, 83, 84, 86, 111, 117, 124, 126, 135, 143, 146, 161, 169, 172, 182, 182, 191, 193, 198, 203, 211, 222, 225, 227, 241, 259, 265, 266, 270, 275, 297, 298, 305, 313, 333, 342, 400, 402, 402, 406, 414, 483, 510, 517, 543, 600, 613, 629, 648, 705, 710, 713, 721, 882, 886], "ζ = 1/4*": [-94, -93, 8, 23, 28, 30, 38, 46, 61, 65, 75, 79, 83, 86, 96, 102, 115, 118, 121, 135, 141, 146, 163, 167, 168, 178, 184, 186, 194, 197, 200, 208, 222, 227, 229, 246, 256, 260, 265, 272, 279, 299, 300, 310, 335, 339, 341, 381, 397, 400, 415, 415, 484, 502, 519, 538, 599, 605, 631, 646, 685, 705, 716, 733, 879, 883], "ζ = 1/2": [-96, -94, -15, 28, 36, 37, 42, 49, 57, 59, 76, 78, 85, 86, 90, 102, 109, 115, 120, 133, 141, 145, 165, 166, 167, 169, 187, 188, 191, 197, 198, 204, 220, 229, 230, 253, 254, 254, 268, 270, 281, 301, 301, 321, 341, 342, 348, 365, 398, 400, 411, 420, 483, 493, 521, 535, 596, 600, 631, 650, 666, 704, 715, 742, 877, 881]}, "(0, ζ, 0)": {"ζ = 0": [-93, -91, 0, 0, 0, 38, 53, 54, 56, 70, 75, 83, 83, 84, 86, 112, 117, 118, 124, 135, 146, 150, 161, 169, 173, 180, 182, 193, 197, 197, 203, 211, 223, 224, 227, 241, 259, 263, 270, 270, 275, 297, 297, 305, 320, 331, 333, 357, 401, 403, 406, 414, 477, 517, 543, 586, 599, 616, 629, 654, 689, 705, 713, 721, 871, 919], "ζ = 1/4*": [-58, -56, -11, 18, 28, 43, 61, 65, 66, 70, 75, 80, 85, 90, 96, 105, 117, 118, 125, 128, 138, 145, 156, 172, 174, 175, 175, 186, 191, 197, 211, 213, 225, 228, 234, 241, 247, 261, 264, 267, 270, 287, 294, 316, 317, 336, 344, 360, 396, 402, 403, 410, 486, 507, 530, 569, 592, 599, 642, 668, 676, 701, 713, 718, 890, 912], "ζ = 1/2": [-55, -55, 25, 25, 48, 48, 53, 53, 71, 71, 77, 77, 91, 91, 101, 101, 128, 128, 133, 133, 158, 158, 161, 161, 173, 173, 184, 184, 193, 193, 201, 201, 226, 226, 234, 234, 248, 248, 261, 261, 277, 277, 306, 306, 330, 330, 352, 352, 400, 400, 405, 405, 497, 497, 533, 533, 595, 595, 646, 646, 694, 694, 714, 714, 903, 903]}, "(0, 0, ζ)": {"ζ = 0": [-93, -92, 0, 0, 0, 38, 54, 54, 56, 74, 78, 83, 83, 84, 86, 111, 117, 124, 128, 135, 143, 146, 161, 169, 172, 182, 186, 191, 193, 199, 203, 211, 222, 227, 234, 241, 259, 266, 270, 275, 295, 297, 305, 313, 314, 333, 340, 342, 402, 406, 406, 414, 510, 517, 543, 546, 613, 629, 637, 648, 705, 708, 713, 721, 882, 882], "ζ = 1/4*": [-93, -92, 13, 16, 27, 35, 47, 54, 56, 72, 77, 80, 83, 87, 94, 108, 108, 119, 133, 136, 144, 146, 164, 169, 171, 179, 187, 189, 196, 199, 204, 210, 223, 231, 231, 247, 252, 267, 269, 275, 295, 297, 300, 311, 321, 333, 340, 342, 402, 404, 409, 413, 511, 516, 543, 546, 615, 626, 640, 647, 705, 707, 715, 720, 882, 882], "ζ = 1/2": [-93, -93, 26, 26, 31, 31, 53, 53, 58, 58, 79, 79, 89, 89, 99, 99, 110, 110, 136, 136, 145, 145, 169, 169, 172, 172, 188, 188, 198, 198, 207, 207, 227, 227, 242, 242, 257, 257, 273, 273, 295, 295, 304, 304, 329, 329, 341, 341, 402, 402, 412, 412, 514, 514, 544, 544, 620, 620, 644, 644, 706, 706, 718, 718, 882, 882]}}, "density_of_states": {"bin_width_cm-1": 50, "percent_of_modes": [6, 13, 10, 13, 10, 9, 6, 4, 4, 2, 4, 1, 4, 3, 3, 0, 0, 2, 1], "percent_imaginary": 3.3}, "mean_frequency_cm-1": null, "zero_point_energy_meV_per_atom": null, "vibrational_entropy_J_per_K_mol_atoms": null, "isochoric_heat_capacity_J_per_K_mol_atoms": null}, "structure": {"cell": {"a": 5.739, "b": 5.067, "c": 13.383, "beta": 95.21}, "sites": [["Sb", "4e", 0.1976, 0.2244, 0.5555], ["Sb", "4e", 0.2431, 0.5843, 0.7981], ["O", "2a", 0, 0, 0], ["O", "4e", 0.0706, 0.0157, 0.4164], ["O", "4e", 0.0987, 0.1795, 0.2051], ["F", "4e", 0.457, 0.212, 0.3616]], "relaxed_in": "r²SCAN+rVV10", "starting_structure": "a calculated one from the Materials Project"}, "ground_state": {"method": "r²SCAN+rVV10", "program": "our DFT code", "energy_above_hull_meV_per_atom": 45, "magnetic_order": "none"}, "notes_on_the_results": {"notes": ["There are imaginary modes at 8 of the 8 wavevectors that were calculated. The lowest calculated mode is 96i cm⁻¹ at q = (1/2, 0, 0). It has 82% of its kinetic energy on O and 13% on Sb. O moves furthest. So the crystal would distort at 0 K, unless zero-point motion prevents it. Heat can make such a structure stable, which harmonic phonons can't show.", "The sums over the modes don't count as values, since they need every mode to be real. With every imaginary mode, which is 3.3% of all, taken as a real one of the same size, the sums over the zone give a mean frequency of 287 cm⁻¹, a zero-point energy of 53.3 meV per atom, and at 298 K an entropy of 28.2 and a heat capacity of 20.5 J/(K·mol of atoms). The lowest gap in the spectrum runs from 214 to 220 cm⁻¹.", "The remaining notes are on the crystal's structure and ground state.", "Another structure of this formula, one from the Materials Project in space group Pnma, whose strongest bonds, judged by their lengths, form chains, lies 16 meV per atom below the crystal."]}, "run_times": {"this_property": ["Our DFT code, r²SCAN+rVV10 single point, 159 runs: from 8 s (22 atoms, 64 k-points) to 1.7 min (44 atoms, 32 k-points) on 16 vCPUs, summing to 71 min.", "Our DFT code, r²SCAN DFPT permittivity and Born charges with their ground state (22 atoms, 24 k-points, further k-points of its own for the field's response): 27 s on 16 vCPUs (Intel Xeon).", "phonopy, phonon spectrum and thermal properties from given force constants (22 atoms): 16 s on 4 vCPUs (Intel Xeon).", "phonopy, phonon density of states from given force constants (22 atoms): 5 s on 4 vCPUs (Intel Xeon).", "phonopy, phonon dispersion from given force constants (22 atoms): 2 s on 4 vCPUs (Intel Xeon).", "Together these used 19 vCPU-hours."]}}